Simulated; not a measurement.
{"formula": "Ca3Co3N5", "space_group": "P-1", "property": "band gap", "method": {"name": "HSE06, without phonons or spin–orbit coupling", "program": "dft", "known_error": "In our tests on 44 magnetic insulators of 3d metals, HSE06 missed the measured gap, mostly an edge of absorption, by 0.7 eV on average, and was usually too wide."}, "notes": ["Whether the gap is direct is judged in the zone of the magnetic cell, which is twice as large as the crystal's primitive cell and folds its bands.", "HSE06 can open a false gap in a magnetic chalcogenide, pnictide or intermetallic compound of V, Cr, Fe, Co or Ni that is really a metal, or make a real gap far too wide: in one of our tests three times the measured one.", "The remaining notes are on the crystal's structure and ground state.", "r²SCAN can give a metal moments that are too large, or that the real one lacks, and can choose the wrong order."], "caution": "The crystal's structure or ground state is in some doubt; see the notes after the results.", "structure": {"cell": {"a": 5.589, "b": 6.744, "c": 8.273, "alpha": 107.87, "beta": 105.34, "gamma": 94.85}, "sites": [["Ca", "2i", 0.1606, 0.3698, 0.3735], ["Ca", "2i", 0.1547, 0.1689, 0.6992], ["Ca", "2i", 0.3147, 0.9106, 0.1082], ["Co", "2i", 0.1942, 0.4457, 0.0645], ["Co", "2i", 0.3901, 0.6236, 0.7909], ["Co", "2i", 0.4108, 0.8219, 0.4709], ["N", "2i", 0.1232, 0.5589, 0.8766], ["N", "2i", 0.25, 0.0341, 0.4012], ["N", "2i", 0.2588, 0.7205, 0.6052], ["N", "2i", 0.3267, 0.1955, 0.005], ["N", "2i", 0.4427, 0.6127, 0.2783]], "relaxed_in": "r²SCAN", "starting_structure": "a calculated one from the Materials Project"}, "values": {"band_gap_eV": 0.66, "gap_type": "indirect", "least_direct_gap_eV": 0.75}, "ground_state": {"method": "r²SCAN", "program": "dft", "energy_above_hull_meV_per_atom": 56, "band_gap_eV": 0.0, "magnetic_order": "antiferromagnetic"}, "notes_on_the_results": {"notes": ["The structure was relaxed as a metal's, since r²SCAN leaves it no gap.", "The remaining notes are on the crystal's structure and ground state.", "Without a U, r²SCAN may turn an insulating nitride with moments into a metal: in our tests HSE06 opened a gap of over 0.3 eV in 12 of 40 such metals."]}, "run_times": {"this_property": ["HSE06 single point with band energies, 3 runs (44 atoms, 3×3×3 k-mesh, spin-polarised): from 4.1 min (bands at 7 k-points) to 5.9 min (bands at 12 k-points) on 32 vCPUs (AMD EPYC), summing to 15 min.", "PBEsol+U single point, 5 runs (44 atoms, 8 k-points, spin-polarised): 26 to 61 s each on 4 vCPUs (AMD EPYC), summing to 3.4 min.", "PBEsol+U search for the lowest filling of the orbitals (44 atoms, 8 k-points, spin-polarised, light settings): 2.9 min on 16 vCPUs (AMD EPYC).", "Together these used 9.0 vCPU-hours."]}}